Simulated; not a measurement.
{"property": "core-level binding energies and their shifts (XPS)", "surface": "bare β-Si₃N₄(0001)", "species": "HfCl4 (hafnium tetrachloride), adsorbed whole. Its Hf is bonded to 3 N of the surface; 3 of its Cl are each bonded to 1 Si of the surface.", "structure_from": "r²SCAN+rVV10 in our DFT code relaxed it, after a search with a learned potential. It's the lowest structure found in which the adsorbate stays whole, and its reactions, which may lead lower, weren't searched for. In that functional it lies at -5.81 eV from the clean slab and the free adsorbate.", "series": ["Core levels after adsorption of compounds of Hf on bare β-Si₃N₄(0001), changing the ligands", "Core levels after adsorption of the compounds MCl4 on bare β-Si₃N₄(0001), changing the central atom M", "Core levels after adsorption of HfCl4 on β-Si₃N₄(0001), changing how the surface is ended"], "slab": "The slab was cut from the bulk crystal, with five atomic planes. Its lowest layers are held at the bulk's places, and their cut bonds are capped with H. Its top was annealed with the learned potential PET-MAD-S 1.6, and r²SCAN+rVV10 then chose among several forms. Here its cell has 45 Si, 60 N, 18 H, Hf and 4 Cl in all, on 1.50 nm², which makes 0.67 of the added species per nm². This is the cleaved face, whose threefold Si and twofold N atoms have states in the gap. The crystal's own narrow channels run straight through the slab, to its held back. The clean face is metastable, as a rearranged form of a slab of 123 atoms lies about 1.5 eV lower in r²SCAN+rVV10.", "definition": "A binding energy is the energy that takes one electron out of that atom's core shell, with the other electrons relaxed and the nuclei held, as in the main line of an X-ray photoelectron spectrum (XPS). It counts from the clean face's vacuum level, with the substrate's own lines held where they are on the clean face, as spectra are aligned in practice. A measured spectrum counts from the sample's Fermi level, and so lies several eV lower, so it's the distances between the lines here, the substrate's included, that compare with one. A shift is this line less the other, so that a positive one is a higher binding energy. Its initial-state part is the change in the depth of the shell's Kohn–Sham level without a hole, and its final-state part is the rest, which is negative where the hole is better screened. Satellites, multiplets and vibrations are left out.", "method": "Plane-wave PAW DFT in VASP 6.6.1, in r²SCAN, HSE06 and PBEsol, all on that one structure, with a cutoff of 450 eV, real-space projectors, Gaussian smearing of 0.05 eV, the Γ point, and the Coulomb kernel cut off across the vacuum. The PAW files are Si_GW, N_GW, H, Hf_sv_GW and Cl_GW. Each energy is the difference of two self-consistent total energies, with and without the hole (ΔSCF). The hole is spherical and has no spin, and the rest of the core is frozen. The runs have no spin. The electron leaves the slab. Our own classical correction turns the thin slab, with a hole in every cell, into a thick solid with one hole. It treats the hole as a charge in a layered dielectric (after Komsa and Pasquarello, Phys. Rev. Lett. 110, 095505, 2013), whose permittivity is the slab's own answer to a field in r²SCAN. With a hole the bands' fillings are held, with few or no empty bands, so VASP's warnings of too few bands and of their order are expected. The energy is minimised until a step gains under 3 meV, or for at most 16 steps (twice, if those still gain over 30), in PBEsol from the ground state's orbitals, and then in each other functional from the last one's. That aims at the state which grows out of the ground state, though where the hole pulls an empty level down, electrons can drift into it. Charges are Bader's, from critic2, and count the hole's own. They're only a rough guide to a shift, since a hole makes its atom's basin swell, and the border between two atoms of one element moves easily. So a species' gain of Bader electrons overstates what the hole draws from the slab, most of all where its atom is bonded to the surface. A bond here is a distance within about 0.4 Å of the sum of two covalent radii.", "scale": "The calculation gives only differences, so each functional is made to match one measured line of each element, which no shift depends on: Hf 4f7/2 at 14.2 eV from the Fermi level in hafnium (as given by the X-Ray Data Booklet), with HSE06 made to match r²SCAN on HfCl4 gas instead; Cl 2p3/2 at 207.39 eV in HCl gas (as given by Beach, 1985); Si 2p3/2 at 107.1 eV in SiH4 gas (our estimate from the 107.3 eV that Ozaki et al., 2016 give for Si 2p, which we take for the doublet's centre); N 1s at 405.52 eV in NH3 gas (as given by Jana and Herbert, 2023). ", "known_errors": "Our lab check was on OH, water and small molecules on oxides, half of them on TiO₂. r²SCAN missed 14 measured shifts between two lines of one element in one sample by 0.30 eV on average, or 11% of their mean size (HSE06 by 0.31 eV and PBEsol by 0.29 eV), and by 1.1 at most, and had the right sign in 14 of the 14 of 0.2 eV or more. It missed 4 distances between lines of unlike elements by 0.34 eV on average, or 0.16% (HSE06 by 0.26 eV and PBEsol by 0.53 eV), and by 0.5 at most. That met our own marks. It had no case like this one, with such a species on this sort of substrate, so these values' errors may be larger. A transition metal's own line in a compound is less sure: r²SCAN missed 6 measured shifts of Ti, Cr, Fe and Co between gases by 0.45 eV on average, or 18% (HSE06 by 0.30 eV). The scale of Hf is set in a metallic crystal, and carries over to other materials less well. On such scales r²SCAN's binding energies of gases were off from measurements by -0.1 to +0.1 eV for Sn, -1.2 to -0.3 eV for Ti, -1.1 to -0.3 eV for Cr, +0.3 to +0.4 eV for Fe and +0.2 to +0.9 eV for Co (at most 0.3%), and no other element was tested. A distance between such a line and another element's has that error too, and shifts between like compounds should be surer. On the molecules by which we chose the PAW files, r²SCAN's shifts differed on average from those of all-electron PySCF, whose whole core relaxes, by 0.04 eV for Hf (2%; 3 molecules; 0.25 eV in the final-state part alone), 0.09 eV for Cl (3%; 7 molecules; 0.03 eV in the final-state part alone), 0.18 eV for Si (7%; 6 molecules; 0.11 eV in the final-state part alone) and 0.04 eV for N (1%; 8 molecules; 0.02 eV in the final-state part alone). In tests on a few insulators and semiconductors, a line moved by 0.03 eV on average and 0.16 at most with the holes twice as far apart, at the same coverage (21 holes, in PBEsol); by 0.03 eV on average and 0.10 at most with a thicker slab (9 holes, in PBEsol); by 0.01 eV on average and 0.08 at most with a finer k-mesh (15 holes, in PBEsol); by 0.03 eV on average and 0.13 at most with a cutoff of 600 eV and exact projectors (9 holes, in r²SCAN). Between our thin slabs of one compound, the distance of the substrate's own lines from each other varies by up to about 0.4 eV (0.7 in SrTiO₃). No shift of a surface species from a free molecule was checked against measurements, and such a one also has the error of the face's vacuum level. The lines are for this coverage, and include the field of the species in the other cells. In three PBEsol tests outside metals, a quarter of the coverage moved a line by 0.14 to 0.37 eV, or 14 to 27% of the species' change to the vacuum level. A line also depends on its structure: bonds 0.02 Å shorter moved one molecule's Hf 4f by 0.22 eV.", "doubts_on_the_structure": ["It counts as whole, but has 3 Hf–Cl bonds stretched by over 18%, and so has gone part of the way to a reaction."], "substrate": {"about": "Its own lines are of a hole on one atom near the clean slab's middle, which is only 3 Å under its outermost atoms, moved by their initial-state shifts to the mean of that element's atoms there.", "binding_energy_eV": {"Si 2p3/2": {"r²SCAN": 106.81, "HSE06": 106.81, "PBEsol": 106.73}, "N 1s": {"r²SCAN": 402.64, "HSE06": 402.66, "PBEsol": 402.81}}, "standard_deviation_of_those_atoms'_levels_in_r²SCAN_eV": {"Si": 0.15, "N": 0.25}, "electronic_permittivity_in_the_slab's_middle_in_r²SCAN": 4.2, "change_of_the_vacuum_level_from_the_clean_face's_in_r²SCAN_eV": 0.19}, "lines": [{"line": "Hf 4f7/2", "atom": "Hf1", "which_is": "Hf in HfCl4, bonded to 4 Cl, and to 3 N of the surface", "atoms_like_it_with_itself": 1, "bond_lengths_ang": {"Cl": [2.38, 2.73, 2.73, 2.74], "surface N": [2.21, 2.21, 2.21]}, "height_over_the_clean_face's_outermost_heavy_atom_ang": 0.8, "doubt": "Its energy was slow to settle, probably as electrons drifted into a level that the hole pulls down. So every functional's value may include some or all of that transfer, and a measured line may be split, or lie higher. ", "binding_energy_eV": {"r²SCAN": 22.54, "HSE06": 22.55, "PBEsol": 22.14}, "shifts": [{"from": "free HfCl4's Hf bonded to 4 Cl", "eV": {"r²SCAN": -1.73, "HSE06": -1.72, "PBEsol": -1.75}, "initial-state_part_in_r²SCAN_eV": -0.14, "final-state_part_in_r²SCAN_eV": -1.59}], "in_r²SCAN": {"bader_charge_without_and_with_the_hole_e": [2.42, 2.38], "species'_gain_of_bader_electrons_with_the_hole": 0.66, "correction_for_the_hole's_images_already_included_eV": 2.01}}, {"line": "Cl 2p3/2", "atom": "Cl2", "which_is": "Cl in HfCl4, bonded to Hf, and to Si of the surface", "atoms_like_it_with_itself": 3, "bond_lengths_ang": {"Hf": [2.74], "surface Si": [2.08]}, "height_over_the_clean_face's_outermost_heavy_atom_ang": 1.5, "binding_energy_eV": {"r²SCAN": 205.33, "HSE06": 205.32, "PBEsol": 205.34}, "shifts": [{"from": "free HfCl4's Cl bonded to Hf", "eV": {"r²SCAN": -0.79, "HSE06": -0.83, "PBEsol": -0.8}, "initial-state_part_in_r²SCAN_eV": 0.4, "final-state_part_in_r²SCAN_eV": -1.19}], "in_r²SCAN": {"bader_charge_without_and_with_the_hole_e": [-0.73, -0.02], "species'_gain_of_bader_electrons_with_the_hole": 0.26, "correction_for_the_hole's_images_already_included_eV": 2.03}}, {"line": "Cl 2p3/2", "atom": "Cl3", "which_is": "Cl in HfCl4, bonded to Hf", "atoms_like_it_with_itself": 1, "bond_lengths_ang": {"Hf": [2.38]}, "height_over_the_clean_face's_outermost_heavy_atom_ang": 3.2, "binding_energy_eV": {"r²SCAN": 203.77, "HSE06": 203.76, "PBEsol": 203.86}, "shifts": [{"from": "free HfCl4's Cl bonded to Hf", "eV": {"r²SCAN": -2.36, "HSE06": -2.39, "PBEsol": -2.28}, "initial-state_part_in_r²SCAN_eV": -1.09, "final-state_part_in_r²SCAN_eV": -1.27}], "in_r²SCAN": {"bader_charge_without_and_with_the_hole_e": [-0.62, 0.08], "species'_gain_of_bader_electrons_with_the_hole": 0.33, "correction_for_the_hole's_images_already_included_eV": 2.24}}, {"line": "Si 2p3/2", "atom": "Si4", "which_is": "surface Si bonded to 3 N, and to Cl of the species", "atoms_like_it_with_itself": 3, "bond_lengths_ang": {"N": [1.69, 1.73, 1.76], "species Cl": [2.08]}, "height_over_the_clean_face's_outermost_heavy_atom_ang": -0.3, "binding_energy_eV": {"r²SCAN": 107.59, "HSE06": 107.63, "PBEsol": 107.46}, "shifts": [{"from": "the substrate's own line", "eV": {"r²SCAN": 0.78, "HSE06": 0.82, "PBEsol": 0.74}, "initial-state_part_in_r²SCAN_eV": 0.82, "final-state_part_in_r²SCAN_eV": -0.04}], "in_r²SCAN": {"bader_charge_without_and_with_the_hole_e": [3.02, 2.83], "correction_for_the_hole's_images_already_included_eV": 1.92}}, {"line": "N 1s", "atom": "N5", "which_is": "surface N bonded to 2 Si, and to Hf of the species", "atoms_like_it_with_itself": 3, "bond_lengths_ang": {"Si": [1.69, 1.75], "species Hf": [2.21]}, "height_over_the_clean_face's_outermost_heavy_atom_ang": -0.3, "binding_energy_eV": {"r²SCAN": 402.35, "HSE06": 402.4, "PBEsol": 402.54}, "shifts": [{"from": "the substrate's own line", "eV": {"r²SCAN": -0.29, "HSE06": -0.26, "PBEsol": -0.27}, "initial-state_part_in_r²SCAN_eV": -0.04, "final-state_part_in_r²SCAN_eV": -0.25}], "in_r²SCAN": {"bader_charge_without_and_with_the_hole_e": [-2.13, -1.63], "correction_for_the_hole's_images_already_included_eV": 1.93}}], "agreement_of_the_functionals": {"shifts_whose_sign_they_agree_on": 5, "shifts_whose_sign_they_disagree_on": 0, "their_mean_span": "0.06 eV, or 5% of the shifts' mean size"}, "clean_face's_top_atoms'_binding_energies_in_r²SCAN_eV": ["N bonded to 3 Si, 0.0 Å deep: 404.16", "Si bonded to 3 N, 0.5 Å deep: 107.24", "N bonded to 2 Si, 0.2 Å deep: 401.74", "Si bonded to 4 N, 1.6 Å deep: 106.64", "N bonded to 3 Si, 1.7 Å deep: 402.12", "N bonded to 3 Si, 1.7 Å deep: 402.98"], "structure": {"about": "In Å, with z along the outward normal. The atoms with lines are numbered, and the rest of the species and the slab's nearest atoms follow.", "cell_ang": [[13.158, 0.0, 0.0], [-6.579, 11.395, 0.0], [0.0, 0.0, 21.0]], "atoms": ["Hf1 0.00 0.00 0.00", "Cl2 2.24 1.42 0.66", "Cl3 0.00 0.00 2.38", "Si4 -2.75 0.22 -1.11", "N5 -1.62 -1.03 -1.10", "Cl -2.35 1.24 0.66", "Cl 0.10 -2.65 0.66", "N -2.35 1.10 -2.54", "Si -1.46 -2.15 -2.44", "N -4.47 -0.04 -0.89", "Si 1.57 2.27 -1.11", "Si 1.18 -2.49 -1.11", "N -0.09 1.92 -1.10", "N 1.70 -0.88 -1.10", "N 0.22 -2.58 -2.54", "Si -5.28 1.44 -1.30", "Si -2.68 0.21 -3.98", "N -1.92 -1.35 -3.95", "N 2.20 3.89 -0.89", "N 2.27 -3.85 -0.89", "Si -1.13 2.34 -2.44", "N -2.19 -3.72 -2.39", "Si -5.31 -1.46 -1.31", "N -4.47 2.80 -1.07", "N -0.19 -5.27 -1.07", "N 4.66 2.47 -1.07", "N 2.12 1.48 -2.54", "N -4.40 0.01 -3.98", "N -4.54 -2.33 -2.54", "Si 2.59 -0.19 -2.44", "Si 1.39 -5.29 -1.30"]}, "run_times": ["the ground state of a slab in VASP, in PBEsol and then r²SCAN and then HSE06, with its answer to a field (128 atoms): 1,718 s on 16 vCPUs (AMD EPYC).", "a core hole of a slab in VASP, in PBEsol and then r²SCAN and then HSE06, 5 runs (128 atoms): 756 to 1,107 s each on 16 vCPUs (AMD EPYC)."]}